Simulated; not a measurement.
{"formula": "Y5Ge3", "space_group": "P6_3/mcm", "property": "vacancy", "of": {"defect": "Y vacancy", "site": ["Y", "4d", "1/3", "2/3", 0], "charge": 0}, "method": {"name": "r²SCAN supercell, relaxed in a fixed cell", "program": "dft", "known_error": "In 25 pure metals the vacancy's energy was 0.3 eV from the measured one on average and up to 1.1 eV off; no alloy or metallic compound was checked, and of magnetic compounds only two oxides, whose O vacancies were 0.3 and 0.9 eV too high."}, "notes": ["It is in a supercell of 48 atoms that repeats every 10.7 Å.", "Its cell was run without spin, so no moment was looked for.", "In the compound the chemical potential of Y is at most its element's, and wherever it is lower, the vacancy costs less by as much.", "An element's sites are numbered in the order in which the structure lists them."], "structure": {"cell": {"a": 8.496, "c": 6.442}, "sites": [["Y", "4d", "1/3", "2/3", 0], ["Y", "6g", 0.2429, 0, 0.25], ["Ge", "6g", 0.6069, 0, 0.25]], "relaxed_in": "r²SCAN", "starting_structure": "a calculated one from the Materials Project"}, "values": {"formation_energy_with_its_atom_put_in_its_element_eV": 1.99, "the_same_with_no_atom_moved_eV": 2.63, "element_as": "hcp Y (space group P6_3/mmc, ferromagnetic in r²SCAN, unlike the real metal; the moments lower it by about 40 meV per atom)", "change_of_net_moment_muB": null}, "ground_state": {"method": "r²SCAN", "program": "dft", "energy_above_hull_meV_per_atom": 0, "magnetic_order": "none"}, "notes_on_the_results": {"notes": ["Of the sites that DFT relaxed, the cheapest is Y1.", "Relaxing moves the nearest atoms: 6 Ge by 0.08 Å outwards on average; 8 Y by 0.11 to 0.25 Å inwards.", "A learned potential (PET-OMat) gave DFT its first guesses, and found no other low minimum by pushing the atoms around this vacancy. Also relaxed: Y2, 0.97 eV higher (its largest move is Y's 0.24 Å)."]}, "run_times": {"this_property": ["The learned potential PET-OMat, relaxations of a supercell with a vacancy (47 atoms, 2 defect positions): 34 s on 16 vCPUs (AMD EPYC).", "r²SCAN relaxation in a fixed cell, 3 runs (3×3×3 k-mesh): from 1.7 min (47 atoms, 3 steps) to 14 min (47 atoms, 5 steps) on 16 vCPUs, summing to 20 min.", "r²SCAN single point, 4 runs: from 46 s (16 atoms, 336 k-points) to 4.7 min (47 atoms, 112 k-points) on 16 vCPUs, summing to 7.8 min.", "r²SCAN single point (16 atoms, 81 k-points): 8 s on 4 vCPUs (AMD EPYC).", "Together these used 7.5 vCPU-hours.", "Its runs, timed or not, include those on the perfect crystal, but not any shared ones behind its element's energy."]}}